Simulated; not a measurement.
{"stack_from_the_bottom_up": "Ru(0001) | about 7.5 N atoms per nm² | Rh(111)", "subject": "The electrical resistance and the adhesion of a join that holds foreign atoms, such as an etch, a precursor or the air leaves, as at the floor of a via in a chip's wiring.", "series": ["Ru(0001) | about 7.5 N atoms per nm² | another conductor (what changes is that conductor, and with it the match of the lattices)", "Rh(111) | about 7.5 N atoms per nm² | another conductor (what changes is that conductor, and with it the match of the lattices)", "About 7.5 foreign atoms per nm² between Ru(0001) and Rh(111) (what changes is their element)"], "method": {"structure": "Plane-wave PAW r²SCAN in our DFT code, at 0 K, with a smooth cutoff centred on 510 eV and no spin–orbit coupling. The slab has 94 atoms and 57 Å², with vacuum beyond it and a dipole correction. Its crystals share one plane lattice, at which each bulk was relaxed along the normal. Each lead's outer planes keep that bulk's spacing, and the upper ones move as one block. The rest was relaxed with 12 k-points in the plane and 0.2 eV of Gaussian smearing, without spin.", "search": "The learned potentials PET-MAD-XS and PET-MAD proposed forms, in 1,440 relaxations and short anneals. Those varied each crystal's translation and twin, the foreign atoms' places, and the number of each lead's atoms at its face (by whole formula units), which come from or go to its bulk. 3 of 4 independent searches ended within 0.01 J/m² of PET-MAD's lowest. r²SCAN relaxed 13 forms, and the lowest that kept both leads' crystals whole is given. The faces, their orientation and the repeat were chosen, and the foreign atoms were kept at the join and from forming a gas's molecules, so their loss wasn't tried.", "resistance": "Landauer transmission at zero bias between two semi-infinite perfect crystals, from plane-wave PAW DFT in our DFT code, in r²SCAN, PBEsol and LAK (the meta-GGA of Lebeda, Aschebrock and Kümmel), all on one structure. The junction's potential comes from a slab of 184 atoms, with about 15 Å or more of each crystal, k-points that span 38 Å or more, a Gaussian smearing of 0.1 eV and no search for lower electronic states. Each crystal's potential comes from a bulk run of its own. The plane waves fade out smoothly around 510 eV in r²SCAN, 480 eV in PBEsol and 570 eV in LAK. The conductance per area, G, is averaged over the electrons' energies at 300 K, with the atoms at rest, and is summed over 100 inequivalent k-points in r²SCAN, on a fixed mesh of 14×14. With G₁ and G₂ the perfect crystals' ballistic conductances, the specific resistance is 1/G − (1/G₁ + 1/G₂)/2, a formula that takes the arriving electrons' directions to be randomised. 1 fΩ m² is 10⁻¹⁵ Ω m².", "adhesion": "The work of separation is the least that was found for a cut at the join, with the foreign atoms free to take any place on either face, so a fast crack may need more. The leads' atoms only relax after each such move, though that can rebuild a face. None comes from or goes to the bulk on parting, so the faces keep any vacancies of the join. The potentials relaxed 755 partings, and r²SCAN their best 6. Those came from two independent searches, whose works agreed within 0.01 J/m². They tried other places for the foreign atoms only in cuts that ran among them or within about a plane of the nearest, though then from any depth, and only relaxed the other cuts. Each half keeps the stack's plane lattice, and was shaken and relaxed by r²SCAN, with no other search for reconstructions. The energies are single points with 28 k-points and 0.15 eV of smearing, extrapolated to none, each with a search for lower electronic states, which tries other magnetic orders in r²SCAN only. PBEsol and RPBE use r²SCAN's structures, scaled evenly to their own mean volume of the two leads."}, "checks_and_errors": {"resistance": "This method missed its lab check. On sharp joins of 27 pairs of elemental metals, the main method differed from the resistances measured in cold, mostly sputtered multilayers by a factor of 1.8 on average, with 16 too high, and several off by over threefold. A magnet counted by a quarter of the sum of its two spins' resistances. Without the 4 pairs that mix most in those samples the mean factor was 1.6. Where two pairs' measurements differ by over 75%, it ordered them rightly 83% of the time. Through a layer of h-BN it was many orders of magnitude under the one measurement, whose transferred sheet may not have been in clean contact. We found no usable measurement for a conducting liner, a residue or a compound's join. As a second code, SIESTA with TBtrans repeated 88 of our smaller junctions in PBEsol, on the same structures and by the same formula. Of those, 53 had a liner or residue, and 81 were drawn at random. It gave no result on 2 more. It hadn't finished 2 more. Our DFT code's whole resistance differed from SIESTA's by a median 1.9%, and by at most 17%.", "adhesion": "Works of adhesion missed our lab check, on 12 similar pairs, nearly all with Cu. Clean cells at 0 K differed from the measurements, most of which were made hot, by 99% of their size on average (10 too high).", "our_tests_of_these_stacks": "In 12 stacks, longer leads with refined k-points moved the resistance by under 4%, but by 9% through graphene. In eight, denser k-points moved the work by under 1%. The structure is far less sure. Nearly tied forms have differed twofold in resistance. In ten such joins a repeat of 1.6 to 2 times the area, with nearly the same amount, changed the resistance by a median 11% and by up to 33%. It changed the work by a median 11% and by up to 43%, except that the weakest join's doubled. Those changes include any misses of the searches. In 12 drawn at random, a search of twice the effort from another seed ended over 0.01 J/m² lower twice and higher twice, by up to 0.09 J/m² (about 4% of a typical work). ", "limits": "A join with foreign atoms is in the lowest form that was found with the conductors' faces free to rearrange, and not as a process would leave it. Leads of one conductor are aligned or twinned, so their clean join has no ordinary grain boundary and little or no resistance, whereas two conductors' has its own. The repeat is too small for wide islands. Semilocal functionals can make an oxide or a halide conduct too well."}, "layers_in_r²SCAN": {"lower Ru": {"crystal": "hcp", "surface_cells": 9, "principal_strains_in_the_plane_percent": [-0.3, -0.3], "strain_along_the_normal_percent": 0.2}, "N": {"atoms": {"N": 4}, "atoms_per_nm2": 7.1, "range_of_their_heights_A": 0.75}, "upper Rh": {"crystal": "fcc", "surface_cells": 9, "principal_strains_in_the_plane_percent": [0.3, 0.3], "strain_along_the_normal_percent": -0.2, "least_angle_between_its_closest_rows_and_those_of_the_crystal_below_deg": 0}, "atoms_added_to_the_lower_and_the_upper_lead's_perfect_face": [0, 0]}, "resistance": {"by_method": {"r²SCAN": {"specific_resistance_fOhm_m2": 0.852, "conductance_per_fOhm_m2": 0.7278, "perfect_crystal's_ballistic_conductance_per_fOhm_m2": {"lower Ru": 1.71, "upper Rh": 2.18}, "percent_of_channels_reflected": {"lower Ru": 57.5, "upper Rh": 66.5}, "percent_that_must_reflect_for_want_of_a_channel_at_the_same_wavevector_of_this_cell": {"lower Ru": 0.0, "upper Rh": 22.0}, "change_in_the_resistance_on_every_other_k_point_percent": 0.0}, "PBEsol": {"specific_resistance_fOhm_m2": 0.825, "conductance_per_fOhm_m2": 0.7416, "perfect_crystal's_ballistic_conductance_per_fOhm_m2": {"lower Ru": 1.7, "upper Rh": 2.17}, "percent_of_channels_reflected": {"lower Ru": 56.5, "upper Rh": 65.8}, "percent_that_must_reflect_for_want_of_a_channel_at_the_same_wavevector_of_this_cell": {"lower Ru": 0.0, "upper Rh": 22.0}, "change_in_the_resistance_on_every_other_k_point_percent": 0.3}, "LAK": {"specific_resistance_fOhm_m2": 0.889, "conductance_per_fOhm_m2": 0.7121, "perfect_crystal's_ballistic_conductance_per_fOhm_m2": {"lower Ru": 1.73, "upper Rh": 2.21}, "percent_of_channels_reflected": {"lower Ru": 58.7, "upper Rh": 67.8}, "percent_that_must_reflect_for_want_of_a_channel_at_the_same_wavevector_of_this_cell": {"lower Ru": 1.0, "upper Rh": 22.0}, "change_in_the_resistance_on_every_other_k_point_percent": 0.1}}, "range_across_methods_as_percent_of_their_mean": 7.5, "what_it_adds_to_a_via_of_10_by_10_nm_in_r²SCAN_ohm": 8.52}, "adhesion": {"the weakest cut": {"work_of_separation_J_m2": {"r²SCAN": 2.87, "PBEsol": 3.09, "RPBE": 2.05}, "N_atoms_on_each_half": {"lower": 3, "upper": 1}, "outer_layers_of_each_relaxed_half_ending_at_its_face": {"lower": "9 Ru / 9 Ru / 3 N", "upper": "9 Rh / 9 Rh / 1 N"}, "work_functions_of_the_parted_faces_in_r²SCAN_eV": {"lower half": 5.43, "upper half": 5.29}}}, "other_low_forms": [{"r²SCAN_energy_over_the_given_form_J_m2": 0.021, "r²SCAN_specific_resistance_fOhm_m2": 0.85}, {"r²SCAN_energy_over_the_given_form_J_m2": 0.043, "r²SCAN_specific_resistance_fOhm_m2": 0.778}], "with_copper_for_comparison": {"Cu(111) | about 7.5 N atoms per nm² | Cu(111)": {"specific_resistance_fOhm_m2": {"r²SCAN": 1.45, "PBEsol": 1.42, "LAK": 1.49}, "work_of_separation_J_m2": {"r²SCAN": 2.31, "PBEsol": 2.48, "RPBE": 1.54}, "notes": ["On parting, 9 Cu of the leads moved by over 1 Å (up to 2.1), and the work includes whatever that rebuilding gains."]}}, "bonds_and_charges_in_r²SCAN": {"N": {"its_atoms": {"N": {"atoms": 4, "mean_bader_charge_e": -0.91, "mean_hirshfeld_moment_muB": 0.0}}, "their_neighbours": {"N-N": {"shortest_A": 2.74}, "N-Ru": {"shortest_A": 1.9, "within_2.59_A": {"for_each_atom": 2.5, "mean_A": 1.93}}, "N-Rh": {"shortest_A": 1.88, "within_2.56_A": {"for_each_atom": 1.5, "mean_A": 1.89}}}, "the_leads'_atoms_that_it_touches_beyond_that_range": {"Ru": {"atoms": 8, "mean_bader_charge_e": 0.32, "mean_hirshfeld_moment_muB": 0.0}, "Rh": {"atoms": 6, "mean_bader_charge_e": 0.22, "mean_hirshfeld_moment_muB": -0.01}}}, "the leads' deeper relaxed planes": {"lower Ru": {"Ru": {"atoms": 18, "mean_bader_charge_e": 0.0, "mean_hirshfeld_moment_muB": 0.0}}, "upper Rh": {"Rh": {"atoms": 18, "mean_bader_charge_e": -0.01, "mean_hirshfeld_moment_muB": -0.07}}}, "net_bader_charge_e_per_nm2": {"N": -6.4}}, "notes": ["From the bottom up, the repeat's layers of atoms around the N are 9 Ru / 9 Ru / 3 N / 1 N / 9 Rh / 9 Rh, with 2.2, 1.0, 0.7, 0.9 and 2.3 Å between their mean heights. The plane there that the fewest bonds between the leads' atoms cross has 33% as many as in the lower crystal, counting a bond as fading from 2.77 to 3.09 Å.", "r²SCAN found moments of up to 0.4 μB in the stack and 0.5 μB in the upper half, counting the slab's far faces. The other methods' single points lost them, so those moments may be an artefact of r²SCAN."], "structure": {"about": "The relaxed slab. Its first 18 atoms and its next 18 are perfect crystal, which the lower and the upper lead continue.", "cell_A": [[8.0878, 0.0, 0.0], [-4.0439, 7.0043, 0.0], [0.0, 0.0, 34.0]], "atoms_A": [["Ru", 0.0, 0.0, 8.635], ["Ru", -1.348, 2.335, 8.635], ["Ru", -2.696, 4.67, 8.635], ["Ru", 2.696, 0.0, 8.635], ["Ru", 1.348, 2.335, 8.635], ["Ru", 0.0, 4.67, 8.635], ["Ru", 5.392, 0.0, 8.635], ["Ru", 4.044, 2.335, 8.635], ["Ru", 2.696, 4.67, 8.635], ["Ru", -2.696, 6.226, 6.5], ["Ru", 0.0, 1.557, 6.5], ["Ru", -1.348, 3.891, 6.5], ["Ru", 0.0, 6.226, 6.5], ["Ru", 2.696, 1.557, 6.5], ["Ru", 1.348, 3.891, 6.5], ["Ru", 2.696, 6.226, 6.5], ["Ru", 5.392, 1.557, 6.5], ["Ru", 4.044, 3.891, 6.5], ["Rh", 4.044, 2.333, 24.347], ["Rh", 1.348, 2.333, 24.347], ["Rh", -1.348, 2.333, 24.347], ["Rh", -2.696, 4.668, 24.347], ["Rh", 2.696, 4.668, 24.347], ["Rh", 0.0, 4.668, 24.347], ["Rh", 2.696, -0.001, 24.347], ["Rh", 0.0, -0.001, 24.347], ["Rh", 5.392, -0.001, 24.347], ["Rh", 5.391, 3.112, 26.537], ["Rh", 2.696, 3.112, 26.537], ["Rh", 0.0, 3.112, 26.537], ["Rh", -1.348, 5.446, 26.537], ["Rh", 4.044, 5.446, 26.537], ["Rh", 1.348, 5.446, 26.537], ["Rh", 4.044, 0.777, 26.537], ["Rh", 1.348, 0.777, 26.537], ["Rh", 6.739, 0.777, 26.537], ["Ru", -2.695, 6.319, 15.073], ["Ru", 0.083, 1.509, 15.074], ["Ru", -1.348, 3.891, 14.898], ["Ru", -0.001, 6.319, 15.073], ["Ru", 2.696, 1.555, 15.287], ["Ru", 1.429, 3.843, 15.074], ["Ru", 2.696, 6.226, 14.909], ["Ru", 5.309, 1.509, 15.074], ["Ru", 3.962, 3.843, 15.074], ["Ru", 0.022, 0.013, 12.912], ["Ru", 6.74, 2.304, 12.859], ["Ru", 5.366, 4.684, 12.859], ["Ru", 2.696, 0.005, 12.942], ["Ru", 1.353, 2.331, 12.941], ["Ru", 0.026, 4.684, 12.859], ["Ru", 5.37, 0.013, 12.912], ["Ru", 4.039, 2.331, 12.941], ["Ru", 2.696, 4.644, 12.912], ["Ru", -2.695, 6.235, 10.753], ["Ru", 0.008, 1.552, 10.754], ["Ru", -1.348, 3.892, 10.764], ["Ru", -0.001, 6.235, 10.753], ["Ru", 2.696, 1.557, 10.792], ["Ru", 1.355, 3.886, 10.754], ["Ru", 2.696, 6.226, 10.72], ["Ru", 5.384, 1.552, 10.754], ["Ru", 4.037, 3.886, 10.754], ["Rh", 0.107, 0.062, 17.672], ["Rh", 5.284, 0.062, 17.672], ["Rh", 2.696, 0.022, 17.536], ["Rh", 1.366, 2.321, 17.535], ["Rh", -1.348, 2.346, 17.948], ["Rh", 4.025, 2.321, 17.535], ["Rh", 2.696, 4.54, 17.671], ["Rh", -0.01, 4.663, 17.949], ["Rh", -2.687, 4.663, 17.949], ["Rh", 1.358, 0.785, 19.92], ["Rh", 6.739, 0.753, 20.012], ["Rh", 4.033, 0.785, 19.92], ["Rh", 2.695, 3.103, 19.923], ["Rh", 0.026, 3.098, 20.016], ["Rh", 5.365, 3.098, 20.016], ["Rh", 4.022, 5.461, 20.012], ["Rh", 1.368, 5.461, 20.012], ["Rh", -1.348, 5.48, 20.015], ["Rh", 2.695, 1.559, 22.171], ["Rh", 0.008, 1.55, 22.18], ["Rh", 5.383, 1.55, 22.18], ["Rh", 4.032, 3.889, 22.18], ["Rh", 1.359, 3.889, 22.18], ["Rh", -1.348, 3.893, 22.195], ["Rh", -2.699, 6.241, 22.18], ["Rh", 2.695, 6.228, 22.205], ["Rh", 0.002, 6.241, 22.18], ["N", 6.74, 2.307, 16.065], ["N", 5.369, 4.682, 16.066], ["N", 0.023, 4.682, 16.066], ["N", 2.695, 6.223, 16.814]]}, "run_times": ["r²SCAN relaxation of a bulk crystal, in our DFT code, 2 runs (1 to 2 atoms): 6 to 8 s each on 8 vCPUs (AMD EPYC).", "r²SCAN relaxation of the bulk crystals on their common plane lattice, in our DFT code (1 atoms): 35 s on 16 vCPUs (Intel Xeon 6975P-C).", "search for the stack's forms with the learned potentials PET-MAD-XS and PET-MAD, 4 runs (94 atoms): 841 to 2,885 s each on 16 vCPUs (AMD EPYC).", "r²SCAN relaxation of the stack, in our DFT code, 13 runs (93 to 94 atoms): 316 to 959 s each on 16 vCPUs (AMD EPYC, Intel Xeon).", "r²SCAN single point of a strained bulk crystal, in our DFT code, 2 runs (1 to 2 atoms): 14 to 40 s each on 16 vCPUs (AMD EPYC, Intel Xeon).", "r²SCAN single point, in our DFT code, in which at least one calculation stopped for want of memory, 3 runs: 759 to 1,496 s each on 16 vCPUs (AMD EPYC, Intel Xeon).", "r²SCAN single point, in our DFT code, 3 runs (94 atoms): 1,476 to 2,927 s each on 32 vCPUs (Intel Xeon).", "search for the weakest cut with the learned potentials PET-MAD-XS and PET-MAD, 2 runs (94 atoms): 143 to 155 s each on 16 vCPUs (AMD EPYC).", "r²SCAN relaxation of one of the parted halves, in our DFT code, 13 runs (46 to 48 atoms): 55 to 418 s each on 16 vCPUs (AMD EPYC, Intel Xeon).", "r²SCAN single point, in our DFT code, 3 runs (46 to 48 atoms): 767 to 1,183 s each on 16 vCPUs (AMD EPYC).", "PBEsol relaxation of a bulk crystal, in our DFT code, 2 runs (1 to 2 atoms): 5 to 10 s each on 8 vCPUs (AMD EPYC).", "PBEsol single point, in our DFT code, 2 runs (46 to 48 atoms): 192 to 576 s each on 16 vCPUs (AMD EPYC, Intel Xeon).", "RPBE relaxation of a bulk crystal, in our DFT code, 2 runs (1 to 2 atoms): 5 to 10 s each on 8 vCPUs (AMD EPYC).", "RPBE single point, in our DFT code, 2 runs (46 to 48 atoms): 268 to 338 s each on 16 vCPUs (AMD EPYC).", "PBEsol single point, in our DFT code (94 atoms): 505 s on 32 vCPUs (AMD EPYC 9755).", "RPBE single point, in our DFT code (94 atoms): 816 s on 32 vCPUs (AMD EPYC 9755).", "r²SCAN transmission in our DFT code, 3 runs (184 atoms): 84 to 131 s each on one H100.", "PBEsol transmission in our DFT code (184 atoms): 108 s on one H100.", "LAK transmission in our DFT code (184 atoms): 119 s on one H100."]}